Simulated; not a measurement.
{"step": "MoF2* → MoF* + F*", "face": "Mo(110)", "about": "Part of a network of reactions for the thermal atomic layer deposition of Mo on itself. The slab was cut from the crystal at rev-vdW-DF2's lattice (a = 3.149 Å), and is 6.7 Å thick, with its lowest 50% of atoms held. In rev-vdW-DF2's tests of this slab with Cl, CO and an adatom, a finer k-mesh than the energies' moved an energy of adsorption by up to 0.03 eV (1.5%), a wider cell (where the site was the same) by 0.02 eV (0.8%), and more held layers by 0.02 eV (0.9%), where the percentages are of those energies' mean size. ", "method": "Plane-wave PAW DFT in our DFT code. rev-vdW-DF2 made the structures and vibrations, from starts that learned potentials proposed, and r²SCAN+rVV10, optB88-vdW and RPBE are single points on those structures. optB88-vdW is close kin to rev-vdW-DF2, so their agreement shows little, and RPBE has no dispersion, so it binds large fragments too weakly. A star marks what is adsorbed. Each fragment is alone in its cell on a clean face, where a film that grows is crowded and rough. Energies are electronic, with no zero-point energy unless they say so. The slab is Mo64, with its lowest 32 atoms held, in a cell of 1.12 nm² by 22.5 Å, with a dipole correction. Its k-mesh is 2×2 shifted for structures and 3×3 for energies, which are extrapolated from a Gaussian smearing of 0.2 eV. Each energy had a search for lower electronic states. rev-vdW-DF2's also tested for a magnet, and the other methods have spin only where it found one. Wavenumbers are with the slab held still, so by the reduced mass the stretch of a bond to one of its atoms is too low, by up to about half where that atom is much the lighter. Reactants and products are each at their lowest found, and apart, from runs that aren't among those timed here. Atoms count as bonded within 1.22 times the sum of their covalent radii plus 0.1 Å, and hollows of different stacking aren't told apart.", "search": "The learned potential PET-MAD began 18 scans and 40 guesses with the bonds half made, and refined the lowest, which it also tried at 24 other places. Another learned potential climbed from 32 copies of the lowest tops. DFT tried 3 of the lowest paths, and a lower one may exist. Moves between sites and conformers are taken to be faster than the step. One calculator jumped between all these structures, which is the likely cause of any warning on its trajectory's energy.", "known_errors": ["Against 15 barriers of small molecules on Ru, Rh, Ir and NiAl, derived from measurements (three are those of functionals that match molecular beams, one of them RPBE), the mean absolute error was 0.41 eV (46% of the mean size) in rev-vdW-DF2, 0.50 (55%) in r²SCAN+rVV10, 0.35 (39%) in optB88-vdW and 0.16 (18%) in RPBE. On average rev-vdW-DF2 put the 7 from the gas 0.56 eV (77%) too low, the 5 splittings on the surface 0.29 eV (31%) too low and the 3 recombinations 0.28 eV (22%) too high. In rev-vdW-DF2, 29 differences between them of over 0.2 eV (0.87 on average) were 58% off, and 86% had the right sign. So rev-vdW-DF2 missed our pass mark (0.2 eV and 25%, with differences under 50% off and 85% right in sign). RPBE met it. Trends between faces are barely tested. No measured case had a halogen, a precursor or a large ligand, or was on Mo or a silicide.", "In all 26 whole reactions that were checked against tabulated enthalpies (of metal halides, carbonyls and RuO₄), all four methods put the way from the gaseous precursor to the film too far uphill, by a mean 1.6 to 1.9 eV a molecule (47% to 57% of the mean size). Their spread doesn't show this error, and how it's shared among the steps is unknown.", "A random 162 steps were searched again on PET-MAD alone, about three times as hard and from another seed. In rev-vdW-DF2 its top was over 0.1 eV lower (about 14% of a typical barrier) in 24, and that much higher in 11. Only 10 of the lower ones were converged saddles that lead to the products, and those were at most 0.5 eV lower.", "As a test of the program alone, VASP made r²SCAN+rVV10 single points on the same structures for 1099 steps of smaller fragments without spin. Its barriers differed from our DFT code's by a mean 0.004 eV (0.6% of their mean size), and by at most 0.03."], "outcome": "The top is a saddle that was converged on DFT's forces, with a negative curvature along its mode. DFT relaxations from its two sides gave the structures before and after it. Those could stop at 0.05 eV/Å, so either may be a shelf and no true minimum.", "top_above_the_reactants_eV": {"rev-vdW-DF2": 0.93, "r²SCAN+rVV10": 0.94, "optB88-vdW": 0.93, "RPBE": 0.79, "range": "0.15 eV, 17% of their mean size (0.01 eV without RPBE)"}, "reaction_energy_eV": {"rev-vdW-DF2": 0.3, "r²SCAN+rVV10": 0.25, "optB88-vdW": 0.3, "RPBE": 0.15, "range": "0.15 eV, 60% of their mean size (0.05 eV without RPBE)", "signs": "agree"}, "rates": {"about": "By transition-state theory, at kT/h over the highest in free energy of the top and the two sides, with no tunnelling, diffusion or count of equivalent paths. Where two fragments meet, a constant is per site, and is to be multiplied by both coverages. The adsorbate's atoms vibrate harmonically on a rigid slab, with imaginary modes and those under 50 cm⁻¹ raised to that, which understates the entropy of what is loosely bound.", "°C": [200, 300, 400], "forward": {"rev-vdW-DF2_zero_point_change_to_the_top_eV": -0.03, "rev-vdW-DF2_prefactor_over_the_top_at_300_°C_per_s": "4.0e+13", "log10_rate_constant_per_s": {"rev-vdW-DF2": [4.0, 5.7, 6.9], "r²SCAN+rVV10": [3.9, 5.6, 6.8], "optB88-vdW": [4.0, 5.7, 6.9], "RPBE": [5.5, 6.9, 8.0], "range": [1.6, 1.3, 1.2], "range_without_RPBE": [0.1, 0.1, 0.1]}}, "backward": {"rev-vdW-DF2_zero_point_change_to_the_top_eV": -0.02, "rev-vdW-DF2_prefactor_over_the_top_at_300_°C_per_s": "5.0e+12", "log10_rate_constant_per_s": {"rev-vdW-DF2": [6.1, 7.3, 8.1], "r²SCAN+rVV10": [5.5, 6.8, 7.7], "optB88-vdW": [6.1, 7.3, 8.1], "RPBE": [6.0, 7.1, 8.0], "range": [0.6, 0.5, 0.4], "range_without_RPBE": [0.6, 0.5, 0.4]}}}, "in_rev-vdW-DF2": {"apart": {"MoF2*": "Mo to 4 Mo; F to 1 Mo (×2)", "MoF*": "Mo to 4 Mo", "F*": "F to 3 Mo"}, "along_the_path": {"before": {"eV_against_the_top_on_the_structures_mesh": -0.36, "parting_Mo1–F2_Å": 2.0, "bonded": "Mo to 3 Mo; F to 1 Mo"}, "top": {"eV_against_the_top_on_the_structures_mesh": 0.0, "parting_Mo1–F2_Å": 2.29, "bonded": "Mo to 4 Mo; F to 2 Mo"}, "after": {"eV_against_the_top_on_the_structures_mesh": -0.71, "parting_Mo1–F2_Å": 4.99, "bonded": "Mo to 4 Mo; F to 3 Mo"}}, "at_the_top": {"bonds_to_the_slab_Å": {"Mo1–Mo(s)": [2.47, 2.51, 2.7, 2.98], "F2–Mo(s)": [2.2, 2.4]}, "own_bonds_Å": {"Mo1–F2": 2.29, "Mo1–F3": 1.89}, "bader_charge_e": -0.64, "bader_charges_e": {"Mo1": 0.73, "F2": -0.73, "F3": -0.64}, "work_function_eV": {"clean": 4.84, "with_it": 5.33}, "d_band_centre_of_the_bonded_atoms_when_clean_eV": -0.21, "largest_move_of_a_slab_atom_Å": 0.14, "wavenumbers_cm-1": "70i 47 81 110 119 156 194 329 606", "structure_Å": "Mo1 0.00 0.00 1.89; F2 -0.12 -2.29 1.83; F3 -0.14 0.73 3.63; Mo(s) 1.98 -1.24 0.03; Mo(s) 1.05 1.27 0.05; Mo(s) -0.88 -1.37 -0.02; Mo(s) -1.64 1.21 0.12; Mo(s) 0.21 -3.90 0.09"}}, "run_times": ["a search for a fragment's poses with the learned potential PET-MAD (67 atoms): 107 s on 16 vCPUs (AMD EPYC).", "a search for a step's saddles with the learned potential PET-MAD (67 atoms): 517 s on 16 vCPUs (AMD EPYC).", "rev-vdW-DF2 search for a saddle and its ends in our DFT code, with the learned potential PET-MAD choosing the steps, 2 runs (67 atoms): 145 to 1,249 s each on 16 vCPUs (AMD EPYC, Intel Xeon).", "rev-vdW-DF2 relaxation of a slab in our DFT code (64 atoms): 29 s on 16 vCPUs (AMD EPYC).", "rev-vdW-DF2 single point on a slab in our DFT code, with a search for lower electronic states, 3 runs (64 to 67 atoms): 19 to 244 s each on 16 vCPUs (AMD EPYC).", "r²SCAN+rVV10 single point on a slab in our DFT code, with a search for lower electronic states, 2 runs (64 to 67 atoms): 101 to 123 s each on 16 vCPUs (AMD EPYC).", "optB88-vdW single point on a slab in our DFT code, with a search for lower electronic states, 2 runs (64 to 67 atoms): 37 to 74 s each on 16 vCPUs (AMD EPYC).", "RPBE single point on a slab in our DFT code, with a search for lower electronic states, 2 runs (64 to 67 atoms): 32 to 45 s each on 16 vCPUs (AMD EPYC).", "searches for saddles and their ends with a learned potential, and not DFT (67 atoms): 16 s on one shared H100.", "rev-vdW-DF2 force constants of an adsorbate by finite differences in our DFT code (67 atoms): 189 s on 16 vCPUs (AMD EPYC)."]}